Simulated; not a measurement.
{"formula": "S", "space_group": "Fddd", "property": "Bader charges", "method": {"name": "r²SCAN+rVV10, with Bader's analysis of the density", "program": "our DFT code", "known_error": "In our tests on over 100 crystals, our DFT code's and VASP's mean charges of an element differed by 0.01 e in the median, and by about 0.3 e at most, in perchlorates, where our DFT code's match a calculation with all the electrons."}, "notes": ["A Bader charge is not an oxidation state: in a salt it's usually smaller, and in an alloy it also counts how the atoms share the space.", "Our own script averages the atoms' charges, and gives any maximum of the density on a bond between two like atoms of a non-metal or metalloid to those atoms.", "The remaining notes are on the crystal's structure and ground state.", "In a crystal of molecules, the gap in r²SCAN+rVV10 was typically 35 to 45% narrower than by G₀W₀ in our tests."], "values": {"mean_charges_e": {"S": 0.0}, "mean_basin_volumes_Å3": {"S": 25.1}}, "structure": {"origin_choice": 2, "cell": {"a": 10.345, "b": 12.696, "c": 24.438}, "sites": [["S", "32h", 0.0337, 0.2839, 0.4241], ["S", "32h", 0.0354, 0.0899, 0.8801], ["S", "32h", 0.0444, 0.2664, 0.0031], ["S", "32h", 0.1052, 0.0458, 0.6997]], "relaxed_in": "r²SCAN+rVV10", "starting_structure": "a measured one from the Crystallography Open Database"}, "ground_state": {"method": "r²SCAN+rVV10", "program": "our DFT code", "energy_above_hull_meV_per_atom": 0, "magnetic_order": "none"}, "run_times": {"this_property": ["Our DFT code, r²SCAN+rVV10 single point with Bader charges (32 atoms, 63 k-points): 23 s on 16 vCPUs (AMD EPYC)."]}}